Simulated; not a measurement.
{"formula": "Cs4CdSb2Cl12", "space_group": "R-3m", "property": "band gap under pressure", "method": {"name": "r²SCAN+rVV10, from cells of slightly less and more volume with the shape and atoms relaxed, at 0 K", "program": "dft", "known_error": "In our tests of r²SCAN on nine mostly stiff crystals without moments, the gap's dE/d ln V was on average 1.0 eV from the measured one and its dE/dP 7 meV per GPa, though a soft crystal's error per GPa can be many times that."}, "notes": ["The slopes leave out spin–orbit coupling, which can change them.", "The remaining notes are on the crystal's structure and ground state.", "The gap of a halide in r²SCAN+rVV10 is typically 25 to 35% too narrow, by our tests."], "structure": {"cell": {"a": 7.505, "c": 36.646}, "sites": [["Cs", "6c", 0, 0, 0.1237], ["Cs", "6c", 0, 0, 0.3744], ["Cd", "3a", 0, 0, 0], ["Sb", "6c", 0, 0, 0.2446], ["Cl", "18h", 0.1601, 0.8399, 0.2071], ["Cl", "18h", 0.1621, 0.8379, 0.9586]], "relaxed_in": "r²SCAN+rVV10", "starting_structure": "a calculated one from the Open Quantum Materials Database"}, "values": {"gap_slope_with_pressure_meV_per_GPa": -115, "gap_slope_with_log_volume_eV": 2.13, "least_direct_gap_slope_with_log_volume_eV": null, "hydrostatic_bulk_modulus_GPa": 18.5}, "ground_state": {"method": "r²SCAN+rVV10", "program": "dft", "energy_above_hull_meV_per_atom": 0, "band_gap_eV": 2.71, "band_gap_with_spin_orbit_eV": 2.67, "magnetic_order": "none"}, "notes_on_the_results": {"notes": ["With 2% less and more volume (steps of 0.02 in ln V), and the shape and atoms relaxed, the pressure changes by +0.39 and −0.35 GPa, which is a bulk modulus of 18.5 GPa. Each 1% of volume changes a by 0.39% and c by 0.23%.", "The r²SCAN+rVV10 gap changes by −43 meV when squeezed and by +42 meV when stretched, so dE/d ln V is 2.13 eV and dE/dP is −115.1 meV per GPa.", "The least direct gap is given no slope, since the cell folds the bands of a smaller one."]}, "run_times": {"this_property": ["r²SCAN+rVV10 relaxation in a fixed cell, 5 runs (19 atoms, 64 k-points): from 12 s (1 step) to 33 s (6 steps) on 16 vCPUs (AMD EPYC), summing to 1.8 min.", "r²SCAN+rVV10 single point with band energies, 2 runs (19 atoms, 25 k-points, bands at 8 k-points): 18 s each on 4 vCPUs (AMD EPYC).", "r²SCAN+rVV10 single point with band energies (19 atoms, 25 k-points, bands at 8 k-points): 6 s on 16 vCPUs (AMD EPYC).", "Together these used 32 vCPU-minutes."]}}